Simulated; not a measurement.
{"formula": "Na4OI2", "space_group": "I4/mmm", "property": "Seebeck coefficient against doping and temperature", "of": {"carriers": "electrons"}, "method": {"name": "Boltzmann equation at a constant relaxation time, on HSE06's bands with spin–orbit coupling, as our own script fitted them to its levels and r²SCAN's", "program": "The DFT code and BoltzTraP2 26.3.1", "known_error": "In our only tests with gaps over 1 eV in r²SCAN, on three oxides and TiCoSb, whose gaps reach 2.2 eV, it fell short of all 14 measured coefficients, typically by a third."}, "notes": ["BoltzTraP2 interpolated the bands from 65 k-points that symmetry leaves distinct, and misses further points near the edges by about 1 meV.", "Each mass is that of one parabolic band with as many electrons and the same conductivity or Seebeck coefficient.", "The values without an axis are for grains of all orientations side by side.", "While one sign of carrier conducts, the coefficient depends on how the relaxation time changes with energy, and not on its length. The second set of values has scattering in proportion to the density of states, which in doped crystals missed measurements by more, nearly always falling short, and sometimes had the wrong sign.", "The highest power factor is sought among the dopings of 10¹⁷ to 10²¹ per cm³ that give the coefficient the carriers' own sign, and leave the Fermi level within 0.5 eV of the gap.", "Doping only moves the Fermi level in the static crystal's bands, which is crude at 10²¹ per cm³. Phonon drag and polarons are left out, and whether the crystal can be so doped or so heated isn't calculated.", "The remaining notes are on the crystal's structure and ground state.", "The gap in r²SCAN is typically 20 to 30% too narrow, by our tests."], "caution": "Some of these results are doubtful; see the notes after them.", "values": {"net_doping_per_cm3": [1e+18, 1e+19, 1e+20, 1e+21], "seebeck_coefficient_microvolt_per_K": {"300 K": [-334, -152, -41, null], "600 K": [-424, -232, -80, null], "900 K": [-478, -283, -114, null]}, "seebeck_coefficient_with_scattering_by_density_of_states_microvolt_per_K": {"300 K": [-285, -113, -23, null], "600 K": [-374, -185, -48, null], "900 K": [-425, -232, -73, null]}, "seebeck_coefficient_by_axis_microvolt_per_K": {"a": {"300 K": [-334, -152, -41, null], "600 K": [-424, -232, -80, null], "900 K": [-478, -283, -114, null]}, "c": {"300 K": [-334, -152, -41, null], "600 K": [-424, -232, -81, null], "900 K": [-478, -283, -114, null]}}, "conductivity_over_relaxation_time_1e18_per_ohm_m_s": {"300 K": [0.096, 0.94, 8.5, null], "600 K": [0.092, 0.91, 8.4, null], "900 K": [0.089, 0.88, 8.2, null]}, "conductivity_over_relaxation_time_by_axis_1e18_per_ohm_m_s": {"a": {"300 K": [0.096, 0.95, 8.6, null], "600 K": [0.092, 0.92, 8.4, null], "900 K": [0.089, 0.88, 8.2, null]}, "c": {"300 K": [0.095, 0.94, 8.5, null], "600 K": [0.092, 0.91, 8.4, null], "900 K": [0.088, 0.88, 8.2, null]}}, "fermi_level_above_the_conduction_band_bottom_eV": {"300 K": [-0.03, 0.05, 0.25, null], "600 K": [-0.12, 0.01, 0.25, null], "900 K": [-0.24, -0.05, 0.23, null]}, "conductivity_mass_in_electron_masses": {"300 K": [0.29, 0.3, 0.33, null], "600 K": [0.31, 0.31, 0.34, null], "900 K": [0.32, 0.32, 0.34, null]}, "seebeck_mass_in_electron_masses": {"300 K": [0.29, 0.29, 0.3, null], "600 K": [0.29, 0.29, 0.3, null], "900 K": [0.29, 0.3, 0.3, null]}, "highest_power_factor_over_relaxation_time_1e10_W_per_m_K2_s": {"300 K": 2.2, "600 K": 6.1, "900 K": 11}, "doping_at_that_power_factor_per_cm3": {"300 K": 1e+19, "600 K": 4e+19, "900 K": 7e+19}, "seebeck_coefficient_at_that_power_factor_microvolt_per_K": {"300 K": -131, "600 K": -136, "900 K": -135}, "gap_of_these_bands_eV": 3.6}, "structure": {"cell": {"a": 4.642, "c": 15.936}, "sites": [["Na", "4c", 0, 0.5, 0], ["Na", "4e", 0, 0, 0.142], ["O", "2a", 0, 0, 0], ["I", "4e", 0, 0, 0.348]], "relaxed_in": "r²SCAN", "starting_structure": "a measured one from the Crystallography Open Database"}, "ground_state": {"method": "r²SCAN", "program": "dft", "energy_above_hull_meV_per_atom": 0, "magnetic_order": "none"}, "notes_on_the_results": {"notes": ["The bands are r²SCAN's, corrected by a fit to HSE06's own levels at 48 k-points. Near the edges the fit misses a point that is left out of it by about 2 meV, on average.", "The bands have a gap of 3.60 eV, against a gap of 2.98 eV in r²SCAN with spin–orbit coupling.", "Within 0.3 eV of their bottom, the conduction bands have minima at Γ (one valley).", "A null Seebeck coefficient at one doping is where the Fermi level would lie over 0.5 eV beyond the gap, which wasn't calculated."]}, "run_times": {"this_property": ["r²SCAN+SOC single point with band energies, 2 runs (7 atoms, 75 k-points): 7 s (bands at 30 k-points) and 8 s (bands at 40 k-points) on 16 vCPUs (AMD EPYC).", "r²SCAN+SOC single point with band energies, 2 runs (7 atoms, 75 k-points): 11 s (bands at 8 k-points) and 13 s (bands at 19 k-points) on 4 vCPUs (AMD EPYC).", "Gaussian-process model of a hybrid's correction to the bands, 3 runs: 1 s each on 4 vCPUs (Intel Xeon), summing to 3 s.", "HSE06+SOC single point with band energies, 2 runs (7 atoms, 32 k-points, light settings): 50 s (bands at 18 k-points) and 66 s (bands at 22 k-points) on 16 vCPUs (AMD EPYC).", "BoltzTraP2, band interpolation and Boltzmann transport (7 atoms, 4 bands, 65 irreducible k-points): 4 s on 4 vCPUs (Intel Xeon).", "BoltzTraP2, band interpolation and search for valleys (7 atoms, 4 bands, 65 irreducible k-points): 2 s on 4 vCPUs (Intel Xeon).", "Together these used 37 vCPU-minutes."]}}